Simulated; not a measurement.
{"formula": "C10H10O2S2", "space_group": "C2/c", "property": "band gap under pressure", "method": {"name": "r²SCAN+rVV10, from cells of slightly less and more volume with the shape and atoms relaxed, at 0 K", "program": "dft", "known_error": "In our tests of r²SCAN on nine mostly stiff crystals without moments, the gap's dE/d ln V was on average 1.0 eV from the measured one and its dE/dP 7 meV per GPa, though a soft crystal's error per GPa can be many times that."}, "notes": ["Its molecules, chains or layers are only weakly bound to one another, so the modulus, and any slope per GPa, is rough.", "The remaining notes are on the crystal's structure and ground state.", "In a crystal of molecules, the gap in r²SCAN+rVV10 was typically 35 to 45% narrower than by G₀W₀ in our tests."], "values": {"gap_slope_with_pressure_meV_per_GPa": -163, "gap_slope_with_log_volume_eV": 1.88, "least_direct_gap_slope_with_log_volume_eV": 1.82, "hydrostatic_bulk_modulus_GPa": 11.5}, "structure": {"cell": {"a": 22.068, "b": 5.265, "c": 9.002, "beta": 111.85}, "sites": [["C", "8f", 0.0325, -0.0043, 0.2417], ["C", "8f", 0.0922, 0.2376, 0.1235], ["C", "8f", 0.0992, 0.4428, 0.0283], ["C", "8f", 0.1465, 0.0845, 0.1815], ["C", "8f", 0.1587, 0.4412, 0.0147], ["H", "8f", 0.0384, 0.1813, 0.6843], ["H", "8f", 0.0608, 0.421, 0.4717], ["H", "8f", 0.0722, 0.0098, 0.359], ["H", "8f", 0.1543, 0.0852, 0.7531], ["H", "8f", 0.1774, 0.4263, 0.4505], ["O", "8f", 0.0351, 0.2081, 0.1455], ["S", "8f", 0.2061, 0.1931, 0.1178]], "relaxed_in": "r²SCAN+rVV10", "starting_structure": "a measured one from the Crystallography Open Database"}, "ground_state": {"method": "r²SCAN+rVV10", "program": "dft", "energy_above_hull_meV_per_atom": 240, "band_gap_eV": 3.7, "magnetic_order": "none"}, "notes_on_the_results": {"notes": ["With 2% less and more volume (steps of 0.02 in ln V), and the shape and atoms relaxed, the pressure changes by +0.25 and −0.21 GPa, which is a bulk modulus of 11.5 GPa. Each 1% of volume changes a by 0.11%, b by 0.62% and c by 0.26%, and the angles too.", "The r²SCAN+rVV10 gap changes by −38 meV when squeezed and by +37 meV when stretched, so dE/d ln V is 1.88 eV and dE/dP is −163.4 meV per GPa.", "The least direct gap changes by −37 meV when squeezed and by +36 meV when stretched, so its dE/d ln V is 1.82 eV and its dE/dP is −158.2 meV per GPa."]}, "run_times": {"this_property": ["r²SCAN+rVV10 relaxation in a fixed cell, 9 runs (48 atoms, 80 k-points): from 12 s (1 step) to 66 s (8 steps) on 16 vCPUs, summing to 4.6 min.", "r²SCAN+rVV10 single point with band energies, 3 runs (48 atoms, 24 k-points, bands at 33 k-points): 10 to 14 s each on 16 vCPUs, summing to 36 s.", "Together these used 83 vCPU-minutes."]}}